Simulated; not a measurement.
{"reaction": "SnCl4 + H2O → SnCl3(OH) + HCl", "what": "Exchange of Cl in tin tetrachloride with H2O, in the gas", "ligands": {"OH": "hydroxo"}, "about": "Each species is calculated as one uncharged molecule in vacuum, in its lowest form found, whatever its form in a real solid, liquid or vapour. Molecules are chosen to fill series, and some have never been made.", "series": ["Exchange of Cl in MCl4 with H2O, in the gas", "Exchange of X in SnX4 with H2O, in the gas", "Exchange of Cl in SnCl4 with a co-reactant, in the gas"], "method": {"program": "The DFT code, in Gaussian basis sets, with all electrons and scalar relativity (X2C).", "structures": "Shapes, conformers and spins were searched with the learned potential OrbMol-v2. The lowest few of each spin were then relaxed in PBE0-D3(BJ), which also gave the harmonic vibrations. That used x2c-TZVPPall on C and H, and the energies' basis on other atoms.", "energies": "Single points on those structures, each with a search for lower electronic states, in x2c-TZVPPall (quadruple zeta from K on) with added diffuse functions, and with no counterpoise correction. Open shells are unrestricted, and so is a singlet where that lowers it. Each species has the spin that is lowest in ωB97M-V, which is the main method. ωB97M(2) is a double hybrid.", "CCSD(T)": "On restricted Hartree–Fock orbitals, in x2c-TZVPPall, plus MP2's change on going to x2c-QZVPPall with added diffuse functions. Hf to Hg instead have cc-pwCVTZ-PP and cc-pwCVQZ-PP, with core potentials. The valence is correlated, with any shells just under it, and the rest is frozen. It isn't extrapolated to a complete basis.", "thermal_terms": "An ideal gas at 1 bar, of rigid rotors with PBE0-D3(BJ)'s unscaled harmonic vibrations. The entropy of modes under about 100 cm⁻¹ is damped by Grimme's formula. Only one conformer counts, so entropies and free energies of floppy molecules are rough. All the methods share these terms, and the spin–orbit shift.", "charges_and_bond_orders": "Intrinsic charges and spin populations come from the DFT code's own form of intrinsic atomic orbitals, and bond orders are Wiberg–Mayer indices in similar orbitals.", "spin_orbit_coupling": "Its shift is that of self-consistent two-component PBE0, in a triple-zeta basis with spin–orbit core potentials on heavy atoms. A light degenerate radical has its first-order lowering instead, and a free F, Cl or Br atom has its hydride's shift plus that lowering (an atom's from the DFT code's built-in PBE atom)."}, "check_against_measurements": "This reaction counts as unchecked, as the check had too few cases like it. On 30 measured exchange enthalpies (nearly all the mean, per ligand, of replacing all of a centre's halides, methyls or hydrides with HF or water), ωB97M-V is off by a mean of 5 kJ/mol (11%), and passes the marks that were set beforehand.", "check_of_the_search": "Of 139 random reactions that were searched again, with 2.5 times the effort and other random starts, 0 of 263 species and 2 of 32 saddles came out over 4 kJ/mol lower. The largest fall in a barrier was 41 kJ/mol (13%). The reaction enthalpies moved by a mean of 0.1 kJ/mol (0.04%). That leaves out 1 whose repeat hadn't ended.", "products_less_reactants": {"enthalpy_at_298_K_kJ_per_mol": {"ωB97M-V": 54.8, "PBE0-D3(BJ)": 58.7, "r²SCAN-D4": 52.4, "ωB97M(2)": 52.4, "CCSD(T)": 53.2}, "agreement": "The 5 values agree on its sign. They span 6 kJ/mol, or 12% of ωB97M-V's.", "its_parts_kJ_per_mol": {"ωB97M-V electronic energy": 62.3, "spin–orbit shift": 0.1, "PBE0-D3(BJ) zero-point energy": -8.0, "heating to 298 K": 0.3}, "PBE0-D3(BJ)_entropy_at_298_K_J_per_mol_K": 28, "ωB97M-V_Gibbs_energy_at_1_bar_kJ_per_mol": {"298 K": 46, "500 K": 41, "700 K": 35}, "D3(BJ)_dispersion's_part_of_PBE0's_value_kJ_per_mol": 2.2}, "barrier": {"path": "One step, in the reactant's spin, in which one molecule of the co-reactant binds to the centre, and passes a hydrogen to the leaving ligand's donor atom. No other mechanism was searched, and one may be faster. Any complex of the two reactants isn't calculated here. Where a Lewis acid meets a base such as NH3 or H2O, the barrier from their complex can be higher by 100 kJ/mol or more.", "search": "It's the lowest found in 16 tries with the learned potential OrbMol-v2, refined in PBE0-D3(BJ). It was followed downhill to both sides in PBE0-D3(BJ) too.", "check_against_measurements": "This kind of step is unchecked, as the check had no such case. A check on 9 measured activation energies (of β-hydride elimination from alkyls of B, Al and Ga, and of the decay of SiH4, Si2H6 and GeH4) missed its marks, as only 5 gave a saddle in PBE0. With ωB97M-V added for such saddles, 9 of the same cases give one, and ωB97M-V is off by a mean of 10 kJ/mol (6.3%), and most on Si2H6, whose saddle lies under its products. Its changes between like molecules are 83% off, and too few are clear for a verdict.", "from_the_separate_reactants_to_the_saddle_without_tunnelling": {"enthalpy_at_298_K_kJ_per_mol": {"ωB97M-V": 61.1, "PBE0-D3(BJ)": 55.9, "r²SCAN-D4": 45.0, "ωB97M(2)": 63.5, "CCSD(T)": 66.7}, "agreement": "The 5 values agree on its sign. They span 22 kJ/mol, or 36% of ωB97M-V's.", "its_parts_kJ_per_mol": {"ωB97M-V electronic energy": 71.4, "spin–orbit shift": 0.2, "PBE0-D3(BJ) zero-point energy": -5.4, "heating to 298 K": -5.0}, "PBE0-D3(BJ)_entropy_at_298_K_J_per_mol_K": -129, "ωB97M-V_Gibbs_energy_at_1_bar_kJ_per_mol": {"298 K": 100, "500 K": 127, "700 K": 153}, "D3(BJ)_dispersion's_part_of_PBE0's_value_kJ_per_mol": -7.8}, "saddle_in_PBE0-D3(BJ)": {"imaginary_wavenumber_cm⁻¹": 540, "breaking": [{"bond": "O–H", "length_Å": 1.322, "order": 0.31}, {"bond": "Sn–Cl", "length_Å": 2.852, "order": 0.23}], "forming": [{"bond": "Cl–H", "length_Å": 1.452, "order": 0.59}, {"bond": "Sn–O", "length_Å": 2.022, "order": 0.56}], "moving_hydrogen's_intrinsic_charge_e": 0.29, "centre's_intrinsic_charge_e": 1.41, "atoms_Å": "Sn 0.000 0.000 0.000; Cl -0.713 -1.835 -1.222; Cl 2.256 0.013 -0.392; Cl 0.319 2.742 0.717; Cl -0.717 -0.386 2.131; O -1.136 1.339 -1.002; H -0.549 2.345 -0.377; H -1.194 1.230 -1.956"}}, "rates": {"method": "Transition-state theory for this one path, with no tunnelling or recrossing, for a free precursor molecule in 100 Pa of the co-reactant. It's capped where the step or its reverse would outrun the collisions of hard spheres 5 Å across. Where the two bind by over about 90 kJ/mol, most of the precursor can be held as their complex, and reacts more slowly than this. It's the forward rate alone, in the high-pressure limit, so a small molecule at a reactor's pressure can be far slower, and a surface far faster. The rates aren't checked against measurements, and an error of 10 kJ/mol changes one 8-fold at 300 °C. The methods share their entropies, whose error can be tenfold too, and isn't in the spread.", "200 °C": {"log10_of_the_rate_per_s": {"ωB97M-V": -3.6, "PBE0-D3(BJ)": -3.0, "r²SCAN-D4": -1.8, "ωB97M(2)": -3.9, "CCSD(T)": -4.2}, "spread_across_methods_in_powers_of_ten": 2.4, "in_ωB97M-V": {"set_by": "the saddle", "ΔH_kJ_per_mol": 61, "log10_of_the_prefactor_of_exp(−ΔH/RT)_per_s": 3.2}}, "300 °C": {"log10_of_the_rate_per_s": {"ωB97M-V": -2.4, "PBE0-D3(BJ)": -1.9, "r²SCAN-D4": -0.9, "ωB97M(2)": -2.6, "CCSD(T)": -2.9}, "spread_across_methods_in_powers_of_ten": 2.0, "in_ωB97M-V": {"set_by": "the saddle", "ΔH_kJ_per_mol": 62, "log10_of_the_prefactor_of_exp(−ΔH/RT)_per_s": 3.3}}, "400 °C": {"log10_of_the_rate_per_s": {"ωB97M-V": -1.5, "PBE0-D3(BJ)": -1.1, "r²SCAN-D4": -0.2, "ωB97M(2)": -1.7, "CCSD(T)": -1.9}, "spread_across_methods_in_powers_of_ten": 1.7, "in_ωB97M-V": {"set_by": "the saddle", "ΔH_kJ_per_mol": 63, "log10_of_the_prefactor_of_exp(−ΔH/RT)_per_s": 3.4}}}, "species": [{"species": "SnCl4", "name": "tin tetrachloride", "formula": "Cl4Sn", "spin": "singlet", "starts_relaxed": {"by the learned potential": 16, "by DFT, until clearly higher": 3}, "in_PBE0-D3(BJ)": {"bonds_to_the_centre": [{"ligand": "Cl", "count": 4, "distances_Å": {"Sn–Cl": 2.289}, "bond_order": 0.85, "relaxed_force_constant_N_per_m": 251, "ligand's_intrinsic_charge_e": -0.33}], "angles_degrees": {"Cl–Sn–Cl": [109, 110]}, "centre's_charge_e": {"intrinsic": 1.31, "Bader": 2.07}, "dipole_moment_D": 0.0, "highest_filled_level_eV": -9.78, "orbital_gap_eV": 6.59, "zero_point_energy_kJ_per_mol": 12.7, "entropy_at_298_K_J_per_mol_K": 364, "strongest_harmonic_infrared_bands_[cm⁻¹,km/mol]": [[123, 30], [403, 194]], "atoms_Å": "Sn 0.000 0.000 0.000; Cl -1.517 -1.010 -1.386; Cl 2.059 0.006 -1.000; Cl -0.657 2.154 0.410; Cl 0.115 -1.151 1.976"}}, {"species": "H2O", "name": "water", "formula": "H2O", "smiles": "O", "spin": "singlet"}, {"species": "SnCl3(OH)", "name": "trichloro(hydroxo)tin", "formula": "HCl3OSn", "spin": "singlet", "starts_relaxed": {"by the learned potential": 24, "by DFT, until clearly higher": 4}, "in_PBE0-D3(BJ)": {"bonds_to_the_centre": [{"ligand": "Cl", "count": 3, "distances_Å": {"Sn–Cl": 2.291}, "bond_order": 0.85, "relaxed_force_constant_N_per_m": 212, "ligand's_intrinsic_charge_e": -0.34}, {"ligand": "OH", "count": 1, "distances_Å": {"Sn–O": 1.935}, "bond_order": 0.76, "relaxed_force_constant_N_per_m": 361, "ligand's_intrinsic_charge_e": -0.44}], "angles_degrees": {"Cl–Sn–Cl": [109, 110, 111], "Cl–Sn–O": [109, 110]}, "centre's_charge_e": {"intrinsic": 1.46, "Bader": 2.18}, "dipole_moment_D": 1.3, "highest_filled_level_eV": -9.65, "orbital_gap_eV": 6.81, "zero_point_energy_kJ_per_mol": 43.5, "entropy_at_298_K_J_per_mol_K": 394, "strongest_harmonic_infrared_bands_[cm⁻¹,km/mol]": [[120, 42], [402, 148], [656, 78], [885, 79], [3885, 104]], "atoms_Å": "Sn 0.000 0.000 0.000; Cl 0.208 -1.450 -1.761; Cl -0.083 2.139 -0.809; Cl -1.902 -0.489 1.197; O 1.534 -0.162 1.168; H 1.301 -0.524 2.027"}}, {"species": "HCl", "name": "hydrogen chloride", "formula": "HCl", "smiles": "Cl", "spin": "singlet"}], "run_times": ["search over shapes, conformers and spins, with the learned potential OrbMol-v2, 4 runs (2 to 6 atoms): 9 to 22 s each on 4 vCPUs (AMD EPYC).", "PBE0-D3(BJ) relaxations and vibrations, in the DFT code, 4 runs (2 to 6 atoms): 4 to 363 s each on 4 vCPUs (AMD EPYC).", "single points in four functionals, with PBE0's charges and bond orders, in the DFT code, 5 runs (2 to 8 atoms): 8 to 111 s each on 4 vCPUs (AMD EPYC).", "PBE0 single points without and with spin–orbit coupling, in the DFT code, 5 runs (2 to 8 atoms): 3 to 15 s each on 4 vCPUs (AMD EPYC).", "CCSD(T) in a triple-zeta basis, and MP2 in a quadruple-zeta one, in the DFT code, 2 runs (5 to 6 atoms): 21 to 40 s each on 8 vCPUs (AMD EPYC).", "CCSD(T) in a triple-zeta basis, and MP2 in a quadruple-zeta one, in the DFT code, 2 runs (2 to 3 atoms): 3 s each on 4 vCPUs (AMD EPYC).", "search for the saddle point, with the learned potential OrbMol-v2 (8 atoms): 95 s on 4 vCPUs (AMD EPYC).", "PBE0-D3(BJ) saddle search and vibrations, in the DFT code (8 atoms): 619 s on 4 vCPUs (AMD EPYC).", "CCSD(T) in a triple-zeta basis, and MP2 in a quadruple-zeta one, in the DFT code (8 atoms): 64 s on 16 vCPUs (AMD EPYC)."]}